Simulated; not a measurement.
{"formula": "Dy2Mo2O7", "space_group": "I4_1/a", "property": "band gap", "method": {"name": "HSE06, without phonons or spin–orbit coupling", "program": "our DFT code", "known_error": "In our one test on a magnet of a 4d or 5d metal HSE06's gap was about 2 eV wider than the measured one, and in 44 magnetic insulators of 3d metals it missed by 0.7 eV on average."}, "notes": ["The least direct gap is taken within one spin.", "HSE06's band edges were sought on its k-mesh, at points where the ground state's bands lie at or near their edges, and where its own levels pointed to a narrower gap. So a place that symmetry doesn't fix is usually taken from those bands, and is only rough.", "Real 4f levels can lie within the gap, and absorb light below it.", "An atomic sphere holds only a third to three quarters of a 4d or 5d ion's spin.", "Coordinates of k are in the reciprocal axes of the conventional cell.", "The remaining notes are on the crystal's structure and ground state.", "Dy is calculated as trivalent, with its 4f electrons held in the core, so their moment and levels are left out. Its PAW file is pslibrary's, regenerated with an added f projector that was set by agreement with VASP.", "The gap in r²SCAN+U may be too narrow, but a U on Mo or W can also open a gap in a crystal that is really a metal.", "r²SCAN+U can choose the wrong magnetic order, or give one to a crystal that really has none.", "With a U, an order of the d orbitals can distort a crystal far more than it really does."], "caution": "Some of these results are doubtful; see the notes after them.", "values": {"band_gap_eV": 0.93, "gap_type": "indirect", "valence_top_at": "near k = (0.67, 0.28, 0)", "conduction_bottom_at": "Γ", "least_direct_gap_eV": 1.41, "least_direct_gap_at": "near k = (0.24, 0.63, 0)", "sizes_of_the_largest_moments_within_atomic_spheres_μB": {"Mo": 1.12}}, "structure": {"origin_choice": 2, "cell": {"a": 7.279, "c": 10.265}, "sites": [["Dy", "8c", 0, 0, 0], ["Mo", "8d", 0, 0, 0.5], ["O", "4a", 0, 0.25, 0.125], ["O", "8e", 0, 0.25, 0.4124], ["O", "16f", 0.211, 0.0335, 0.633]], "relaxed_in": "r²SCAN+U (U = 2.7 eV on Mo)", "starting_structure": "a calculated one from the Materials Project"}, "measured": ["The measured band gap is about 0.17 eV, at 10 K, from the optical conductivity's edge, on a single crystal, taken here to be of the form with space group Fd-3m (Kézsmárki et al., Physical Review B, 2006). The calculation holds the 4f electrons of Dy in the core, and so leaves out their levels, which may set a measured gap.", "A measured gap includes the effects of vibrations and of spin–orbit coupling, which usually narrow it, and an optical one is lower again by the exciton's binding. Where the gap is indirect, a value that isn't said to be direct or indirect may be the lowest direct gap."], "ground_state": {"method": "r²SCAN+U", "program": "our DFT code", "energy_above_hull_meV_per_atom": 0, "band_gap_eV": 0.85, "magnetic_order_without_4f_moments": "ferromagnetic"}, "notes_on_the_results": {"notes": ["Both edges belong to the majority spin.", "HSE06 can hold up moments and open a false gap in a compound of a 4d or 5d metal that is really a metal, as many ruthenates and molybdates are.", "The remaining notes are on the crystal's structure and ground state.", "The crystal's relaxation began in space group Fd-3m with 22 atoms in the primitive cell, and didn't keep that symmetry.", "The gap depends on the magnetic order: on the k-points of the final runs in r²SCAN+U, an order with opposed spins at +9.0 meV per Mo has a gap about 0.3 eV wider than the given order's."]}, "run_times": {"this_property": ["Our DFT code, HSE06 single point with band energies, 2 runs (22 atoms, 3×3×3 k-mesh, bands at 6 k-points, spin-polarised): 4.5 to 4.6 min each on 16 vCPUs (AMD EPYC).", "Our DFT code, PBEsol+U single point, 2 runs (22 atoms, 2×2×2 k-mesh, spin-polarised): 10 to 12 s each on 4 vCPUs (AMD EPYC).", "Our DFT code, PBEsol+U search for the lowest filling of the orbitals (22 atoms, 2×2×2 k-mesh, spin-polarised, light settings): 56 s on 4 vCPUs (AMD EPYC).", "Together these used 2.5 vCPU-hours."]}}